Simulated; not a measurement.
{"material": "PbHfO₃/SrHfO₃ on PrScO₃(001)", "family": "junctions of perovskite oxides", "design": {"substrate": "PrScO3", "face": "001", "first": "PbHfO3", "second": "SrHfO3"}, "junction": "PbHfO₃/SrHfO₃ on PrScO₃(001)", "structure": "perovskite", "substrate": "PrScO₃", "face": "(001)", "method": {"program": "dft", "version": "0.2.0 for most permittivities and relaxations of superlattices", "settings": "PAW at 520 eV. Each layer is relaxed in r²SCAN as a strained bulk crystal. Its band edges are those of a dielectric-dependent hybrid, which is PBE0 with its share of exact exchange set once to the inverse of the layer's electronic permittivity in r²SCAN. r²SCAN adds the shifts from a finer k-mesh and from spin–orbit coupling. The potentials at the atoms of an r²SCAN superlattice line up the two layers, whose middles are held while the interfaces relax, and the barriers are the mean of its two interfaces'."}, "check_against_measurements": {"summary": "The barrier for holes was compared with five measured junctions (Schafranek et al., 2011; Treske et al., 2015; Baniecki et al., 2017; Kim et al., 2019; Hoffmann et al., 2026), which are too few for a verdict. Two of the five are photoemission values that their authors think 0.3 and 0.4 eV too small, and two more junctions were left out since laboratories disagree. Its mean error was 0.58 eV in a value, more than the measured values' mean size of 0.34 eV, and 0.43 eV in a change between two junctions, which beats predicting no change (0.73 eV) only through one of the five. Two barriers calculated as 1.1 eV were measured as 0.16 and 0.30 eV, and one calculated as −0.54 eV as 0.15 eV. HSE06, which hadn't been chosen beforehand, did better on the same five, with 0.37 eV in a value and 0.16 eV in a change. The barrier for electrons did worse than predicting no change, with a mean error of 1.2 eV on six junctions, whose values were derived from valence offsets and gaps, or from tunnelling fits that their authors call underestimates (Kim et al., 2017 and 2019; Cho et al., 2021). Alloys and the gaps are unchecked.", "properties": {"barrier for holes": {"bar": "missed, with too few cases, an error in a change of 0.43 eV, against a bar of 0.35 and 0.73 for predicting no change, and an error in a value of 0.58 eV, against a bar of 0.17", "least_change_taken_as_resolved": "0.75 eV"}}, "failed": {"barrier for electrons": "an error in a change of 0.83 eV, against a bar of 0.13 and 0.27 for predicting no change"}}, "warnings": "An alloy is one small ordered cell, the interfaces are undoped, and the atoms don't vibrate. Whether a layer could be grown, or would relax its strain, separate or take another structure, is untested. Each bulk layer keeps a centre of inversion, so a ferroelectric is calculated unpolarised. The superlattice's free planes can polarise. In five junctions with a titanate, barring their moves in the plane changed the r²SCAN line-up by up to 0.05 eV. Relaxed in the DFT code's r²SCAN, eleven alloys' lattice constants lay from 0.1% below to 0.8% above the interpolated ones, so an alloy's strains can be out by that much. Two B cations in equal amounts are in rock-salt order, whose gap may be far from a random alloy's. The layers share an AO plane at one interface and a BO₂ plane at the other, and the barriers are the mean of the two. Those planes leave no charge even where the cations' valences differ, so any electron gas is left out.", "definitions": "The barrier for electrons is the second layer's conduction edge less the first's, and that for holes is the first's valence edge less the second's. Of the four methods, the last is the result, and the only one that the check against measurements speaks of. The substrate only sets the lattice in the plane. Strain is positive under tension, against a lattice that in an alloy is interpolated linearly between calculated ones.", "barriers_from_the_first_layer_into_the_second_eV": {"r²SCAN": {"electrons": 0.958, "holes": 0.657}, "HSE06": {"electrons": 1.153, "holes": 0.987}, "dielectric-dependent hybrid": {"electrons": 1.364, "holes": 1.32}, "that hybrid with spin–orbit coupling": {"electrons": 1.676, "holes": 1.271}}, "calculated_alignment": "straddling (type I)", "layers": [{"material": "PbHfO₃", "is_an_ordered_model_of_an_alloy": false, "strains_along_the_cell_vectors_in_the_plane_percent": [-1.82, -1.82], "principal_strains_in_the_plane_percent": [-1.82, -1.82], "strain_along_the_growth_percent": 1.6, "mean_bonds_A": {"Hf–O": 2.079}, "mean_B_O_B_angles_degrees": {"in the plane": 156.3, "across the plane": 162.6}, "electronic_permittivity_r2scan": 5.79, "share_of_exact_exchange": 0.173, "orbitals_of_the_edges_r2scan": {"valence": {"O 2p": 0.755, "Pb 6s": 0.237}, "conduction": {"O 2s": 0.151, "O 2p": 0.083, "Hf 5s": 0.01, "Hf 6s": 0.006, "Hf 5d": 0.049, "Pb 6p": 0.699}}, "gap_eV": {"r²SCAN": 3.073, "HSE06": 3.633, "dielectric-dependent hybrid": 3.789, "that hybrid with spin–orbit coupling": 3.424}, "structure_before_relaxing_A": {"symbols": ["O", "O", "O", "O", "O", "O", "O", "O", "O", "O", "O", "O", "Hf", "Hf", "Hf", "Hf", "Pb", "Pb", "Pb", "Pb"], "cell": [[5.708, 0.0, 0.0], [0.0, 5.708, 0.0], [0.0, 0.0, 8.313274]], "positions": [[1.2843, 1.5697, -0.207838], [4.1383, 1.2843, 0.207838], [1.5697, 4.4237, -0.207838], [4.4237, 4.1383, 0.207838], [0.285392, 0.0, 2.078319], [2.568608, 2.854, 2.078319], [1.2843, 1.5697, 4.364475], [4.1383, 1.2843, 3.948799], [1.5697, 4.4237, 4.364475], [4.4237, 4.1383, 3.948799], [-0.285392, 0.0, 6.234956], [3.139392, 2.854, 6.234956], [0.0, 0.0, 0.0], [2.854, 2.854, 0.0], [0.0, 0.0, 4.156637], [2.854, 2.854, 4.156637], [2.854, 0.0, 2.078319], [0.0, 2.854, 2.078319], [2.854, 0.0, 6.234956], [0.0, 2.854, 6.234956]]}, "structure_after_relaxing_A": {"symbols": ["O", "O", "O", "O", "O", "O", "O", "O", "O", "O", "O", "O", "Hf", "Hf", "Hf", "Hf", "Pb", "Pb", "Pb", "Pb"], "cell": [[5.708, 0.0, 0.0], [0.0, 5.708, 0.0], [0.0, 0.0, 8.353467]], "positions": [[1.172421, 1.680335, 8.130644], [4.026421, 1.173665, 0.222823], [1.681579, 4.534335, 8.130644], [4.535579, 4.027665, 0.222823], [0.316611, 0.039615, 2.088367], [2.537389, 2.893615, 2.088367], [1.172421, 1.680335, 4.399557], [4.026421, 1.173665, 3.95391], [1.681579, 4.534335, 4.399557], [4.535579, 4.027665, 3.95391], [5.391389, -0.039615, 6.2651], [3.170611, 2.814385, 6.2651], [0.0, 0.0, -0.0], [2.854, 2.854, -0.0], [0.0, 0.0, 4.176734], [2.854, 2.854, 4.176734], [2.844418, -0.08499, 2.088367], [0.009582, 2.76901, 2.088367], [2.863582, 0.08499, 6.2651], [-0.009582, 2.93899, 6.2651]]}}, {"material": "SrHfO₃", "is_an_ordered_model_of_an_alloy": false, "strains_along_the_cell_vectors_in_the_plane_percent": [-1.25, -1.25], "principal_strains_in_the_plane_percent": [-1.25, -1.25], "strain_along_the_growth_percent": 0.79, "mean_bonds_A": {"Hf–O": 2.073}, "mean_B_O_B_angles_degrees": {"in the plane": 156.0, "across the plane": 159.4}, "electronic_permittivity_r2scan": 4.09, "share_of_exact_exchange": 0.245, "orbitals_of_the_edges_r2scan": {"valence": {"O 2p": 0.978, "Hf 5p": 0.009, "Hf 4f": 0.01}, "conduction": {"O 2p": 0.024, "Hf 5d": 0.975}}, "gap_eV": {"r²SCAN": 4.689, "HSE06": 5.773, "dielectric-dependent hybrid": 6.473, "that hybrid with spin–orbit coupling": 6.371}, "structure_before_relaxing_A": {"symbols": ["O", "O", "O", "O", "O", "O", "O", "O", "O", "O", "O", "O", "Hf", "Hf", "Hf", "Hf", "Sr", "Sr", "Sr", "Sr"], "cell": [[5.708, 0.0, 0.0], [0.0, 5.708, 0.0], [0.0, 0.0, 8.235708]], "positions": [[1.2843, 1.5697, -0.205897], [4.1383, 1.2843, 0.205897], [1.5697, 4.4237, -0.205897], [4.4237, 4.1383, 0.205897], [0.285395, 0.0, 2.058927], [2.568605, 2.854, 2.058927], [1.2843, 1.5697, 4.323751], [4.1383, 1.2843, 3.911958], [1.5697, 4.4237, 4.323751], [4.4237, 4.1383, 3.911958], [-0.285395, 0.0, 6.176781], [3.139395, 2.854, 6.176781], [0.0, 0.0, 0.0], [2.854, 2.854, 0.0], [0.0, 0.0, 4.117854], [2.854, 2.854, 4.117854], [2.854, 0.0, 2.058927], [0.0, 2.854, 2.058927], [2.854, 0.0, 6.176781], [0.0, 2.854, 6.176781]]}, "structure_after_relaxing_A": {"symbols": ["O", "O", "O", "O", "O", "O", "O", "O", "O", "O", "O", "O", "Hf", "Hf", "Hf", "Hf", "Sr", "Sr", "Sr", "Sr"], "cell": [[5.708, 0.0, 0.0], [0.0, 5.708, 0.0], [0.0, 0.0, 8.238701]], "positions": [[1.195882, 1.658432, 7.960805], [4.049882, 1.195568, 0.277896], [1.658118, 4.512432, 7.960805], [4.512118, 4.049568, 0.277896], [0.364803, 0.0804, 2.059675], [2.489197, 2.9344, 2.059675], [1.195882, 1.658432, 4.397246], [4.049882, 1.195568, 3.841455], [1.658118, 4.512432, 4.397246], [4.512118, 4.049568, 3.841455], [5.343197, -0.0804, 6.179026], [3.218803, 2.7736, 6.179026], [0.0, 0.0, -0.0], [2.854, 2.854, -0.0], [0.0, 0.0, 4.119351], [2.854, 2.854, 4.119351], [2.878496, -0.150688, 2.059675], [-0.024496, 2.703312, 2.059675], [2.829504, 0.150688, 6.179026], [0.024496, 3.004688, 6.179026]]}}], "superlattice": {"thicknesses_A": {"PbHfO₃": 23.0, "SrHfO₃": 26.8}, "atoms_held": [1, 3, 6, 8, 11, 14, 17, 20, 23, 26, 29, 31, 34, 36, 39, 42, 45, 48, 51, 53, 56, 59, 63, 66, 70, 73, 76, 79, 82, 85, 89, 92, 95, 98, 102, 105, 108, 111, 115, 118], "structure_before_relaxing_A": {"symbols": ["O", "O", "O", "O", "O", "O", "O", "O", "O", "O", "O", "O", "O", "O", "O", "O", "O", "O", "O", "O", "O", "O", "O", "O", "O", "O", "O", "O", "O", "O", "O", "O", "O", "Hf", "Hf", "Hf", "Hf", "Hf", "Hf", "Hf", "Hf", "Hf", "Hf", "Hf", "Pb", "Pb", "Pb", "Pb", "Pb", "Pb", "Pb", "Pb", "Pb", "Pb", "Pb", "O", "O", "O", "O", "O", "O", "O", "O", "O", "O", "O", "O", "O", "O", "O", "O", "O", "O", "O", "O", "O", "O", "O", "O", "O", "O", "O", "O", "O", "O", "O", "O", "O", "O", "O", "O", "O", "O", "O", "Hf", "Hf", "Hf", "Hf", "Hf", "Hf", "Hf", "Hf", "Hf", "Hf", "Hf", "Hf", "Hf", "Sr", "Sr", "Sr", "Sr", "Sr", "Sr", "Sr", "Sr", "Sr", "Sr", "Sr", "Sr", "Sr"], "cell": [[5.708, 0.0, 0.0], [0.0, 5.708, 0.0], [0.0, 0.0, 49.747812]], "positions": [[1.172421, 1.680335, 49.524989], [1.172421, 1.680335, 8.130644], [1.172421, 1.680335, 16.484111], [4.026421, 1.173665, 8.57629], [4.026421, 1.173665, 16.929757], [1.681579, 4.534335, 49.524989], [1.681579, 4.534335, 8.130644], [1.681579, 4.534335, 16.484111], [4.535579, 4.027665, 8.57629], [4.535579, 4.027665, 16.929757], [0.316611, 0.039615, 2.088367], [0.316611, 0.039615, 10.441834], [0.316611, 0.039615, 18.795301], [2.537389, 2.893615, 2.088367], [2.537389, 2.893615, 10.441834], [2.537389, 2.893615, 18.795301], [1.172421, 1.680335, 4.399557], [1.172421, 1.680335, 12.753024], [1.172421, 1.680335, 21.106491], [4.026421, 1.173665, 3.95391], [4.026421, 1.173665, 12.307377], [4.026421, 1.173665, 20.660844], [1.681579, 4.534335, 4.399557], [1.681579, 4.534335, 12.753024], [1.681579, 4.534335, 21.106491], [4.535579, 4.027665, 3.95391], [4.535579, 4.027665, 12.307377], [4.535579, 4.027665, 20.660844], [5.391389, 5.668385, 6.2651], [5.391389, 5.668385, 14.618567], [3.170611, 2.814385, 6.2651], [3.170611, 2.814385, 14.618567], [3.170611, 2.814385, 22.972034], [0.0, 0.0, -0.0], [0.0, 0.0, 8.353467], [0.0, 0.0, 16.706934], [2.854, 2.854, 8.353467], [2.854, 2.854, 16.706934], [0.0, 0.0, 4.176734], [0.0, 0.0, 12.530201], [0.0, 0.0, 20.883668], [2.854, 2.854, 4.176734], [2.854, 2.854, 12.530201], [2.854, 2.854, 20.883668], [2.844418, 5.62301, 2.088367], [2.844418, 5.62301, 10.441834], [2.844418, 5.62301, 18.795301], [0.009582, 2.76901, 2.088367], [0.009582, 2.76901, 10.441834], [0.009582, 2.76901, 18.795301], [2.863582, 0.08499, 6.2651], [2.863582, 0.08499, 14.618567], [5.698418, 2.93899, 6.2651], [5.698418, 2.93899, 14.618567], [5.698418, 2.93899, 22.972034], [1.195882, 1.658432, 24.753813], [1.195882, 1.658432, 32.992514], [1.195882, 1.658432, 41.231215], [4.049882, 1.195568, 25.309605], [4.049882, 1.195568, 33.548306], [4.049882, 1.195568, 41.787007], [4.049882, 1.195568, 0.277896], [1.658118, 4.512432, 24.753813], [1.658118, 4.512432, 32.992514], [1.658118, 4.512432, 41.231215], [4.512118, 4.049568, 25.309605], [4.512118, 4.049568, 33.548306], [4.512118, 4.049568, 41.787007], [4.512118, 4.049568, 0.277896], [0.364803, 0.0804, 27.091384], [0.364803, 0.0804, 35.330085], [0.364803, 0.0804, 43.568786], [2.489197, 2.9344, 27.091384], [2.489197, 2.9344, 35.330085], [2.489197, 2.9344, 43.568786], [1.195882, 1.658432, 29.428955], [1.195882, 1.658432, 37.667656], [1.195882, 1.658432, 45.906357], [4.049882, 1.195568, 28.873164], [4.049882, 1.195568, 37.111865], [4.049882, 1.195568, 45.350566], [1.658118, 4.512432, 29.428955], [1.658118, 4.512432, 37.667656], [1.658118, 4.512432, 45.906357], [4.512118, 4.049568, 28.873164], [4.512118, 4.049568, 37.111865], [4.512118, 4.049568, 45.350566], [5.343197, 5.6276, 22.972034], [5.343197, 5.6276, 31.210735], [5.343197, 5.6276, 39.449436], [5.343197, 5.6276, 47.688137], [3.218803, 2.7736, 31.210735], [3.218803, 2.7736, 39.449436], [3.218803, 2.7736, 47.688137], [0.0, 0.0, 25.031709], [0.0, 0.0, 33.27041], [0.0, 0.0, 41.509111], [2.854, 2.854, 25.031709], [2.854, 2.854, 33.27041], [2.854, 2.854, 41.509111], [2.854, 2.854, -0.0], [0.0, 0.0, 29.15106], [0.0, 0.0, 37.389761], [0.0, 0.0, 45.628462], [2.854, 2.854, 29.15106], [2.854, 2.854, 37.389761], [2.854, 2.854, 45.628462], [2.878496, 5.557312, 27.091384], [2.878496, 5.557312, 35.330085], [2.878496, 5.557312, 43.568786], [5.683504, 2.703312, 27.091384], [5.683504, 2.703312, 35.330085], [5.683504, 2.703312, 43.568786], [2.829504, 0.150688, 22.972034], [2.829504, 0.150688, 31.210735], [2.829504, 0.150688, 39.449436], [2.829504, 0.150688, 47.688137], [0.024496, 3.004688, 31.210735], [0.024496, 3.004688, 39.449436], [0.024496, 3.004688, 47.688137]]}, "structure_after_relaxing_A": {"symbols": ["O", "O", "O", "O", "O", "O", "O", "O", "O", "O", "O", "O", "O", "O", "O", "O", "O", "O", "O", "O", "O", "O", "O", "O", "O", "O", "O", "O", "O", "O", "O", "O", "O", "Hf", "Hf", "Hf", "Hf", "Hf", "Hf", "Hf", "Hf", "Hf", "Hf", "Hf", "Pb", "Pb", "Pb", "Pb", "Pb", "Pb", "Pb", "Pb", "Pb", "Pb", "Pb", "O", "O", "O", "O", "O", "O", "O", "O", "O", "O", "O", "O", "O", "O", "O", "O", "O", "O", "O", "O", "O", "O", "O", "O", "O", "O", "O", "O", "O", "O", "O", "O", "O", "O", "O", "O", "O", "O", "O", "Hf", "Hf", "Hf", "Hf", "Hf", "Hf", "Hf", "Hf", "Hf", "Hf", "Hf", "Hf", "Hf", "Sr", "Sr", "Sr", "Sr", "Sr", "Sr", "Sr", "Sr", "Sr", "Sr", "Sr", "Sr", "Sr"], "cell": [[5.708, 0.0, 0.0], [0.0, 5.708, 0.0], [0.0, 0.0, 49.747812]], "positions": [[1.220628, 1.625342, 49.444863], [1.172421, 1.680335, 8.130644], [1.173309, 1.677339, 16.474957], [4.026421, 1.173665, 8.57629], [4.024705, 1.170368, 16.92547], [1.631833, 4.479271, 49.444811], [1.681579, 4.534335, 8.130644], [1.675736, 4.527473, 16.48876], [4.535579, 4.027665, 8.57629], [4.540964, 4.020892, 16.935186], [0.294984, -0.036771, 2.09005], [0.316611, 0.039615, 10.441834], [0.311097, 0.061951, 18.795268], [2.557467, 2.815856, 2.090173], [2.537389, 2.893615, 10.441834], [2.537524, 2.824341, 18.793552], [1.18195, 1.668717, 4.406862], [1.172421, 1.680335, 12.753024], [1.212773, 1.640616, 21.168322], [4.014399, 1.161801, 3.959914], [4.026421, 1.173665, 12.307377], [4.015151, 1.159107, 20.686319], [1.670553, 4.522512, 4.407274], [1.681579, 4.534335, 12.753024], [1.681739, 4.530216, 21.12686], [4.546273, 4.015888, 3.959581], [4.535579, 4.027665, 12.307377], [4.54047, 4.020483, 20.645455], [5.386073, 5.659976, 6.265843], [5.391389, 5.668385, 14.618567], [3.175223, 2.805656, 6.265657], [3.170611, 2.814385, 14.618567], [3.192458, 2.79096, 22.95527], [-0.000183, 0.021679, -0.008683], [0.0, 0.0, 8.353467], [0.002595, 0.001076, 16.70873], [2.854, 2.854, 8.353467], [2.851917, 2.860401, 16.707473], [0.003939, 0.015258, 4.176818], [0.0, 0.0, 12.530201], [-0.002627, -0.006213, 20.89265], [2.848646, 2.869435, 4.176855], [2.854, 2.854, 12.530201], [2.854338, 2.874108, 20.881536], [2.861861, 5.760382, 2.086285], [2.844418, 5.62301, 10.441834], [2.854295, 5.697972, 18.812202], [-0.009734, 2.905439, 2.086053], [0.009582, 2.76901, 10.441834], [0.002827, 2.776842, 18.777007], [2.864237, 0.102346, 6.267414], [2.863582, 0.08499, 14.618567], [5.697195, 2.956055, 6.267552], [5.698418, 2.93899, 14.618567], [5.706773, 2.909271, 22.957786], [1.200754, 1.663724, 24.780899], [1.195882, 1.658432, 32.992514], [1.195552, 1.659717, 41.231345], [4.059034, 1.208259, 25.294318], [4.049882, 1.195568, 33.548306], [4.04908, 1.195953, 41.785417], [4.008402, 1.149637, 0.199468], [1.699535, 4.554786, 24.802993], [1.658118, 4.512432, 32.992514], [1.658251, 4.513706, 41.231302], [4.502332, 4.06837, 25.344726], [4.512118, 4.049568, 33.548306], [4.512717, 4.04999, 41.785418], [4.552013, 4.003765, 0.199841], [0.357878, 0.091864, 27.091293], [0.364803, 0.0804, 35.330085], [0.362393, 0.0821, 43.566923], [2.493426, 2.922559, 27.092104], [2.489197, 2.9344, 35.330085], [2.491244, 2.935994, 43.566854], [1.196501, 1.658825, 29.430775], [1.195882, 1.658432, 37.667656], [1.195229, 1.661263, 45.898061], [4.050318, 1.196195, 28.879778], [4.049882, 1.195568, 37.111865], [4.048168, 1.196633, 45.352297], [1.659296, 4.513675, 29.423754], [1.658118, 4.512432, 37.667656], [1.658186, 4.515265, 45.897908], [4.513898, 4.048762, 28.874348], [4.512118, 4.049568, 37.111865], [4.513222, 4.050598, 45.352036], [5.370179, 5.678728, 22.95685], [5.34434, 5.626311, 31.211123], [5.343197, 5.6276, 39.449436], [5.350991, 5.63159, 47.686372], [3.218166, 2.775475, 31.211457], [3.218803, 2.7736, 39.449436], [3.210096, 2.777821, 47.686553], [0.002321, -0.016699, 25.032231], [0.0, 0.0, 33.27041], [-0.00048, 0.00101, 41.507886], [2.855095, 2.862625, 25.03948], [2.854, 2.854, 33.27041], [2.854321, 2.855012, 41.507871], [2.852627, 2.875749, -0.008593], [-0.000497, -0.000335, 29.151571], [0.0, 0.0, 37.389761], [0.000315, 0.003058, 45.625004], [2.855133, 2.85485, 29.15315], [2.854, 2.854, 37.389761], [2.853035, 2.857111, 45.625043], [2.877396, 5.565846, 27.087582], [2.878496, 5.557312, 35.330085], [2.877163, 5.559945, 43.568048], [5.684999, 2.694743, 27.0967], [5.683504, 2.703312, 35.330085], [5.684508, 2.7059, 43.568039], [2.82841, 0.150062, 22.961144], [2.829347, 0.15089, 31.209708], [2.829504, 0.150688, 39.449436], [2.828786, 0.158287, 47.683539], [0.02438, 3.0044, 31.211247], [0.024496, 3.004688, 39.449436], [0.02424, 3.012188, 47.68346]]}}, "run_times": ["r²SCAN relaxation of a strained layer in the DFT code, 4 runs (20 atoms): 52 to 95 s each on 16 vCPUs (Intel Xeon).", "r²SCAN bands and permittivity of a strained layer in the DFT code, 2 runs (20 atoms): 75 to 160 s each on 16 vCPUs (AMD EPYC, Intel Xeon).", "r²SCAN, HSE06, dielectric-dependent hybrid and spin–orbit levels of a strained layer in the DFT code, 2 runs (20 atoms): 146 to 172 s each on 16 vCPUs (AMD EPYC).", "r²SCAN relaxation of the superlattice (120 atoms): 436 s on 16 vCPUs (Intel Xeon)."]}